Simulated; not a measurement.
{"material": "amorphous Sn₃₀Ga₂₇Zn₂₃In₂₀ oxide", "family": "amorphous oxide semiconductors", "design": {"base": "In", "second": "Zn", "second_percent": 23, "third": "Sn", "third_percent": 30, "fourth": "Ga", "fourth_percent": 27}, "nominal_atomic_percent": {"Ga": 10.65, "In": 7.89, "O": 60.55, "Sn": 11.83, "Zn": 9.07}, "method": "The learned potential PET-MAD-S 1.6 cooled 6 melts of about 99 atoms (starting temperature 2900 to 4200 K) at 63 to 91 K/ps, with its pressure corrected to DFT's, to 45% of their starting temperature, and then to 300 K in a few ps. r²SCAN+rVV10 then relaxed each glass's atoms and volume at 0 K. Springs kept the hot anions from pairing. So fast a quench leaves more disorder than a real glass has, and the composition may really crystallise or unmix. VASP then calculated the cells in r²SCAN+rVV10 at one k-point, without spin. A cell counts as relaxed if no force is over 0.15 eV/Å. A learned potential proposes how the ions follow a strain or a field, and directions in which it slides are pinned. That can leave one cell's modulus a fifth too high. The moduli are Voigt's averages, an upper bound. Neighbours are counted within 1.32 times the cation's usual distance to its three nearest anions, and their means are over the cations. The mean bond length averages each kind of bond's median. The formation energy is from the elements' crystals and molecules, whose runs had their own cutoff and k-meshes, with no correction. The electrons' responses are plain r²SCAN's. ε∞ is from our DFT code, by perturbation theory on a 3×3×3 mesh, with the cells as VASP had relaxed them. The ions' part of κ is VASP's, with Born charges from a finite field at one k-point. The spectrum is VASP's, of independent electrons on a 3×3×3 mesh, with the empty bands raised by HSE06's shift. Tauc's line is fitted where α is 30,000 to 200,000 per cm, and no gap is given where it ends well below the cells' lowest transitions. The index is at 633 nm, from our DFT code's ε∞, with that spectrum's dispersion.", "check_against_measurements": {"summary": "Against measurements on dense films and bulk glasses of oxides and oxynitrides, this method's mean error, and its root-mean-square error in a change, were: density 1% low and 5% (45 cases); Young's modulus 18% low and 21% (29 cases); index 1% high and 3% (34 cases); dielectric constant κ 3% low and 37% (76 cases); Tauc gap 13% low and 23% (31 cases, and 1 with no value). Over amorphous materials of all sorts, they were 1% high and 2% for 50 bond lengths, and 1% high and 13% for 53 coordination numbers. No formation energy or thermal conductivity was compared. Those cases had ε∞ from VASP's finite field at one k-point, so the index and κ with our DFT code's ε∞ haven't been compared with measurements.", "properties": {"density": {"bar": "met", "least_change_taken_as_resolved": "12%"}, "Young's modulus": {"bar": "missed, with an error in a change of 21% (23% among films), against a bar of 11% and 64% for predicting no change", "least_change_taken_as_resolved": "26%"}, "refractive index": {"bar": "missed, with an error in a change of 4.1% among films, against a bar of 3.5% and 19% for predicting no change", "least_change_taken_as_resolved": "7%"}, "dielectric constant κ": {"bar": "missed, with an error in a change of 37% (45% among films), against a bar of 15% and 90% for predicting no change", "least_change_taken_as_resolved": "57%"}, "mean bond length": {"bar": "missed, with an error in a change of 2.7% among films, against a bar of 2% and 22% for predicting no change", "least_change_taken_as_resolved": "4%"}, "mean coordination number": {"bar": "missed, with an error in a change of 13% (15% among films), against a bar of 10% and 69% for predicting no change", "least_change_taken_as_resolved": "17%"}}}, "density_g_per_cm3": {"mean": 6.083, "standard_error": 0.044, "cells": 6}, "youngs_modulus_gpa": {"mean": 109.972, "standard_error": 2.085, "cells": 6}, "refractive_index": {"mean": 2.069, "standard_error": 0.012, "cells": 4}, "static_dielectric_constant": {"mean": 13.44, "standard_error": 0.339, "cells": 4}, "mean_coordination": {"mean": 5.098, "standard_error": 0.034, "cells": 6}, "mean_bond_length_angstrom": {"mean": 2.028, "standard_error": 0.004, "cells": 6}, "formation_energy_ev_per_atom": {"mean": -1.781, "standard_error": 0.003, "cells": 6}, "reuss_lower_bound_on_youngs_modulus_gpa": 100.61, "neighbours": {"Ga": {"O": {"number": 4.619, "median_distance_angstrom": 1.896}}, "In": {"O": {"number": 5.596, "median_distance_angstrom": 2.146}}, "O": {"Ga": {"number": 0.806, "median_distance_angstrom": 1.896}, "In": {"number": 0.729, "median_distance_angstrom": 2.146}, "Sn": {"number": 1.13, "median_distance_angstrom": 2.063}, "Zn": {"number": 0.654, "median_distance_angstrom": 1.999}}, "Sn": {"O": {"number": 5.746, "median_distance_angstrom": 2.063}}, "Zn": {"O": {"number": 4.37, "median_distance_angstrom": 1.999}}}, "notes_on_the_results": {"remarks": ["HSE06's highest filled and lowest empty levels at Γ, which may be a defect's, lie 2.56, 2.37, 2.33, 2.56 eV apart in the cells. It puts the six levels on each side of the gap 1.20 eV further apart, on average, than r²SCAN does.", "No Tauc gap is given, since the fitted line ends below the cells' lowest transitions.", "The cells' own indices are 2.054, 2.046, 2.101, 2.075, and those cells' mean density is 6.070 g/cm³."]}, "run_times": ["r²SCAN response to a field in our DFT code, 4 runs (96 to 99 atoms): 26 to 34 s each on one H100."]}